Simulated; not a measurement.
{"formula": "Zr2ZnGe2", "space_group": "C2/m", "property": "relaxed structure and formation energy", "method": {"name": "r²SCAN", "program": "dft", "known_error": "On alloys and other crystals with few anions or none in our tests, it missed measured formation enthalpies by 0.05 eV per atom and volumes by 1.5% on average. Its competing phases and elements may have used any of our builds. Put on one zero, their energies agreed within 0.13 meV per atom in nine of ten, but about one magnetic run in fifty ended in another state."}, "notes": ["A learned potential took the relaxation's first steps, and DFT finished it. No distortion of lower symmetry was looked for, except any that an order of spins or orbitals brings, so the crystal may be unstable against one.", "The hull is built from a list of measured and predicted phases of these elements, in the same method. Most of those were relaxed by a learned potential and then loosely by DFT, which in a few left the potential's cell as it was.", "In our tests the cohesive energies of 22 transition metals missed by 0.4 eV per atom on average, and a compound carries its elements' errors in proportion.", "The states at the Fermi level are averaged over about 0.1 eV.", "A label such as Zr1 counts that element's sites, in the structure's order.", "The formation energy is relative to ω-Zr (lower in r²SCAN than its usual form), hcp Zn and diamond Ge.", "Our list of phases has no other structure of this formula, so none was compared."], "structure": {"cell": {"a": 10.353, "b": 3.917, "c": 9.764, "beta": 116.05}, "sites": [["Zr", "4i", 0.0135, 0, 0.1772], ["Zr", "4i", 0.1908, 0, 0.6071], ["Zn", "4i", 0.2976, 0, 0.171], ["Ge", "4i", 0.3578, 0, 0.9373], ["Ge", "4i", 0.4595, 0, 0.6063]], "relaxed_in": "r²SCAN", "before_relaxation": {"source": "a calculated one from the Alexandria database", "space_group": "C2/m", "cell": {"a": 10.42, "b": 3.937, "c": 9.813, "beta": 115.85}, "sites": [["Zr", "4i", 0.0137, 0, 0.1777], ["Zr", "4i", 0.1899, 0, 0.6067], ["Zn", "4i", 0.2984, 0, 0.1723], ["Ge", "4i", 0.3584, 0, 0.9378], ["Ge", "4i", 0.4576, 0, 0.6057]]}}, "values": {"formation_energy_eV_per_atom": -0.67, "energy_above_hull_meV_per_atom": 40, "cohesive_energy_eV_per_atom": 4.79, "band_gap_eV": 0.0, "states_at_fermi_level_per_eV_per_atom": 0.23, "unenhanced_sommerfeld_coefficient_mJ_per_K2_per_mol_of_atoms": 0.54, "density_g_per_cm3": 7.34, "volume_Å3_per_atom": 17.79, "magnetic_order": "none", "dimensions_of_bonding": 3, "is_polar": false, "nearest_neighbours_Å": {"Zn–Ge": 2.46, "Zr–Ge": 2.78}, "neighbours": {"Zr1": "6 Ge (2 at 2.80, 2 at 2.86 and 2 at 2.93 Å), 3 Zn (2 at 2.95 and 1 at 2.97 Å) and 5 Zr at 3.35 to 3.77 Å [1 more Ge at 3.50 Å]", "Zr2": "6 Ge at 2.78 to 3.09 Å, 2 Zn at 2.88 Å and 7 Zr at 3.46 to 3.77 Å", "Zn": "4 Ge (2 at 2.46, 1 at 2.50 and 1 at 2.62 Å) and 5 Zr (2 at 2.88, 2 at 2.95 and 1 at 2.97 Å)", "Ge1": "3 Zn (2 at 2.46 and 1 at 2.62 Å), 1 Ge at 2.65 Å and 5 Zr (2 at 2.86, 1 at 2.91 and 2 at 2.93 Å)", "Ge2": "1 Zn at 2.50 Å, 1 Ge at 2.56 Å and 7 Zr at 2.78 to 3.09 Å"}, "shortest_distances_of_other_pairs_Å": {"Zn–Zn": 3.62}, "lowest_mixture_of_other_formulas": [{"formula": "ZrZnGe", "space_group": "I4/mmm", "share_of_atoms": 0.6, "formation_energy_eV_per_atom": -0.601, "structure_is_by_analogy": true}, {"formula": "ZrGe", "space_group": "Pnma", "share_of_atoms": 0.4, "formation_energy_eV_per_atom": -0.875, "structure_is_from": "the Materials Project"}], "energy_above_that_mixture_meV_per_atom": 40}, "notes_on_the_results": {"notes": ["No lower state came from starting with parallel spins.", "It has no gap, as the valence and conduction bands overlap, by at least 0.32 eV."]}, "run_times": {"relaxation_and_ground_state": ["The learned potential PET-MAD, first guess at the structure, which DFT may not use (10 atoms): 9 s on 4 vCPUs (Intel Xeon).", "r²SCAN single point, 2 runs (10 atoms): 11 s (200 k-points, light settings) and 15 s (64 k-points, spin-polarised) on 4 vCPUs (AMD EPYC).", "r²SCAN single point, 3 runs (10 atoms): from 9 s (200 k-points, spin-polarised, light settings) to 13 s (540 k-points) on 16 vCPUs (AMD EPYC), summing to 35 s.", "r²SCAN relaxation (10 atoms, 240 k-points, 6 steps): 15 s on 16 vCPUs (AMD EPYC).", "r²SCAN single point with band energies, 4 runs (10 atoms, 288 k-points): from 11 s (bands at 90 k-points) to 38 s (bands at 1,132 k-points) on 16 vCPUs (AMD EPYC), summing to 76 s.", "Together these used 36 vCPU-minutes."]}}